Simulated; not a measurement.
{"formula": "Ba(IO3)2·H2O", "space_group": "C2/c", "property": "the elastic constants, and the bulk, shear and Young's moduli", "method": {"name": "small strains, starting from the crystal as relaxed in r²SCAN+D3", "program": "our DFT code", "run_in": "r²SCAN+D3", "as_run": ["Our DFT code strained the relaxed crystal, in r²SCAN+D3."], "in_general": "The cell is strained slightly along each independent direction, its atoms are relaxed, and the elastic constants are read from the stresses, in the ground state's own method and magnetic order. The moduli are Hill's means for a dense polycrystal at 0 K. They say how a perfect crystal gives at first, and nothing of when it yields or breaks. Our DFT code, VASP or ABINIT gives the forces and stresses, and our own scripts fit the constants to them. Outside our DFT code they also relax the atoms, and they correct VASP's stress for its cutoff."}, "notes": ["Our DFT code strained the relaxed crystal, in r²SCAN+D3."], "caution": "Some of these results are doubtful; see the notes after them.", "values": {"bulk_modulus_in_GPa": null, "shear_modulus_in_GPa": null, "Young's_modulus_in_GPa": null}, "structure": {"cell": {"a": 13.119, "b": 7.937, "c": 8.992, "beta": 131.25}, "sites": [["Ba", "4e", 0, 0.1383, 0.25], ["H", "8f", 0.0336, 0.2689, 0.8634], ["I", "8f", 0.1864, 0.4625, 0.696], ["O", "4e", 0, 0.8007, 0.25], ["O", "8f", 0.0866, 0.3439, 0.0928], ["O", "8f", 0.1459, 0.0502, 0.6339], ["O", "8f", 0.1851, 0.4081, 0.4994]], "relaxed_in": "r²SCAN+D3", "starting_structure": "a measured one from the Crystallography Open Database"}, "notes_on_the_results": {"notes": ["Stiffness: a strain of about 1% moves atoms by up to 0.30 Å, too far for the stresses to be taken as linear in it, so there are no reliable elastic constants. The crystal is very soft along that motion, or unstable. Atoms of the site O1 move furthest, one of them roughly along [101], under the strain ε₂ = +1%, ε₄ = −1.5% (x along a and y in the plane of a and b).", "A linear fit to the stresses all the same gives, in GPa, C₁₁ = 64.1, C₁₂ = 21.9, C₁₃ = 19.8, C₂₂ = 48.4, C₂₃ = 28.4, C₃₃ = 97.1, C₄₄ = 9.5, C₅₅ = 13.9, C₆₆ = −0.7, C₁₅ = 1.6, C₂₅ = −5.6, C₃₅ = 2.5, C₄₆ = 8.3 (atoms relaxed under strains of about 1%, x along a and y in the plane of a and b). By those the crystal would be mechanically unstable. These numbers may be far off, and don't count as results."]}, "run_times": {"this_calculation": ["Our DFT code, r²SCAN+D3 relaxation in a fixed cell for the elastic constants, 8 runs (24 atoms, 60 k-points): from 12 s (6 steps) to 49 s (9 steps) on 16 vCPUs, summing to 3.6 min."]}}